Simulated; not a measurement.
{"formula": "La2Ni3Ga", "space_group": "P6_3/mmc", "property": "magnetic moments under pressure", "method": {"name": "r²SCAN, from cells of slightly less and more volume with the shape and atoms relaxed, at 0 K", "program": "dft", "known_error": "In our tests of r²SCAN on three strongly magnetic metals, the net moment's fall with pressure was within 12% of the measured one in two of them, but three times too small in YFe₂, and in 29 crystals whose d ln m/d ln V was 1 or more, another meta-GGA found no magnetic order in half, and typically differed by a factor of two in the rest."}, "caution": "The crystal's structure or ground state is in some doubt; see the notes after the results.", "structure": {"cell": {"a": 4.133, "c": 16.426}, "sites": [["La", "4e", 0, 0, 0.1194], ["Ni", "2c", "1/3", "2/3", 0.25], ["Ni", "4f", "1/3", "2/3", 0.5012], ["Ga", "2d", "1/3", "2/3", 0.75]], "relaxed_in": "r²SCAN", "starting_structure": "a calculated one from the Alexandria database"}, "values": {"log_moment_slope_with_log_volume": 3.64, "hydrostatic_bulk_modulus_GPa": 84.1}, "ground_state": {"method": "r²SCAN", "program": "dft", "energy_above_hull_meV_per_atom": 57, "magnetic_order": "ferromagnetic", "kind_of_order_is_decided_in_this_method": false}, "notes_on_the_results": {"notes": ["With 2% less and more volume (steps of 0.02 in ln V), and the shape and atoms relaxed, in the same magnetic order, the pressure changes by +1.75 and −1.62 GPa, which is a bulk modulus of 84.1 GPa. Each 1% of volume changes a by 0.26% and c by 0.49%.", "The integral of the spin density's size, which is 0.15 μB per atom, changes by −7.47% when squeezed and by +7.10% when stretched, so d ln m/d ln V is 3.64. The net moment changes by −0.014 and +0.013 μB per formula unit.", "The remaining notes are on the crystal's structure and ground state.", "The magnetic order is undecided, since the lowest states are too close to rank with confidence. DFT often gives a metal weak moments that the real one lacks, so this one's may not be real."]}, "run_times": {"this_property": ["r²SCAN relaxation in a fixed cell, 5 runs (12 atoms, 432 k-points, spin-polarised): from 21 s (1 step) to 37 s (3 steps) on 16 vCPUs (AMD EPYC), summing to 2.4 min."]}}